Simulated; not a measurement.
{"material": "amorphous Sn₁₀Te₉₀", "nominal_atomic_percent": {"Sn": 10.0, "Te": 90.0}, "how_its_cells_were_made": "A learned potential (a NEP) cooled 6 melts of about 100 atoms (starting temperature 1200 K) at 0.7 to 2.1 K/ps, under 0.3 GPa, and another, PET-MAD, annealed them. VASP, in r²SCAN+rVV10 without spin, then relaxed each glass's atoms and volume at 0 K. The melts were cooled under a load, which was chosen to bring six trial glasses near their measured densities. So fast a quench leaves more disorder than a real glass has, and the composition may really crystallise or unmix.", "remarks": ["Some of these results are doubtful; see the notes after them."], "cell": "Number 3 of 5. One cell's values scatter about the glass's.", "atoms_in_the_cell": {"Sn": 10, "Te": 90}, "structure": {"method": "A learned potential's quench, last relaxed in r²SCAN+rVV10 by our DFT code.", "cubic_cell_side_angstrom": 15.301, "positions_angstrom": {"Sn": [[3.04, 9.51, 7.79], [10.36, 10.91, 8.12], [14.02, 11.0, 5.78], [7.64, 8.06, 2.07], [3.35, 11.57, 4.99], [6.62, 12.14, 2.65], [6.93, 9.17, 6.19], [10.72, 9.37, 4.27], [1.86, 4.57, 7.4], [9.45, 3.59, 10.83]], "Te": [[1.55, 1.85, 5.97], [8.09, 4.82, 7.25], [1.95, 13.97, 11.03], [13.68, 10.02, 1.39], [2.95, 8.75, 1.13], [0.95, 12.63, 6.52], [4.45, 7.01, 14.54], [8.44, 6.23, 13.41], [8.29, 8.75, 8.92], [12.4, 13.15, 7.37], [1.41, 3.07, 9.99], [9.95, 6.49, 8.69], [5.92, 1.82, 1.24], [15.29, 0.01, 9.51], [4.53, 7.34, 6.29], [14.03, 2.26, 7.28], [9.23, 10.73, 1.75], [0.24, 10.06, 11.98], [7.62, 2.51, 8.79], [13.04, 0.94, 12.04], [14.73, 1.22, 0.13], [6.78, 5.5, 11.14], [4.09, 2.96, 4.57], [4.05, 2.34, 9.6], [0.66, 8.28, 14.81], [1.45, 10.68, 2.97], [3.96, 8.37, 10.41], [8.78, 11.59, 5.46], [0.11, 3.85, 3.9], [6.59, 4.33, 4.23], [4.58, 5.05, 8.05], [14.72, 5.89, 0.46], [8.42, 2.04, 13.09], [12.63, 11.85, 3.38], [9.78, 9.62, 14.59], [5.36, 9.55, 3.4], [0.27, 8.79, 4.62], [0.57, 4.24, 13.85], [5.99, 11.69, 10.71], [7.77, 12.37, 13.6], [7.22, 4.01, 15.18], [2.29, 13.22, 0.96], [10.08, 13.72, 11.17], [5.71, 1.16, 12.8], [12.96, 3.26, 1.63], [12.72, 6.88, 3.35], [10.33, 2.58, 5.56], [13.72, 5.55, 5.57], [7.85, 1.64, 3.29], [5.44, 0.5, 5.69], [12.51, 8.06, 10.19], [1.61, 1.76, 1.91], [11.66, 0.24, 14.37], [2.38, 5.48, 4.46], [0.54, 7.06, 8.09], [10.19, 7.12, 0.56], [13.69, 12.89, 9.91], [12.78, 7.37, 12.9], [0.6, 11.14, 9.27], [13.79, 14.35, 1.74], [4.81, 3.88, 12.21], [8.68, 7.21, 4.71], [2.83, 3.53, 15.25], [6.78, 8.57, 14.11], [4.03, 13.89, 3.16], [12.44, 4.57, 12.59], [9.05, 14.52, 2.1], [9.21, 0.44, 7.05], [2.53, 0.6, 12.98], [12.26, 8.94, 6.91], [7.15, 14.75, 15.29], [11.08, 0.89, 9.97], [3.56, 10.79, 11.81], [15.1, 12.47, 13.34], [8.46, 13.02, 9.08], [3.94, 13.53, 14.07], [1.5, 7.05, 10.68], [12.9, 1.23, 4.91], [0.15, 14.9, 3.89], [13.63, 4.72, 10.08], [5.18, 11.52, 7.95], [5.75, 11.27, 15.18], [12.78, 11.37, 14.5], [3.31, 0.18, 7.51], [10.81, 4.87, 2.86], [10.69, 2.62, 0.07], [5.69, 5.67, 1.75], [11.49, 10.59, 10.84], [10.51, 13.9, 5.07], [11.65, 3.65, 8.25]]}}, "density": {"method": "The volume that VASP's r²SCAN+rVV10 gave after the learned potential's quench.", "known_error": "It was about 4% under the measured density in 32 chalcogenide glasses and films.", "g_per_cm3": 5.87}, "thermal_conductivity": {"method": "Calculated by the harmonic theory of Allen and Feldman, in r²SCAN+rVV10 without spin, by our plane-wave PAW DFT code. That relaxed the cell's atoms again at its volume, to 0.003 eV/Å, and found its force constants by perturbation theory, at 300 eV and Γ. They were interpolated to 4×4×4 wavevectors. The long-ranged forces of the Born charges are left out in this cell, where the filled and empty levels at that k-point, which may be a defect's, lie within 0.5 eV, and the levels there are smeared by 0.05 eV. A mode's diffusivity sums its couplings to the others by the heat flux, and we gave that sum's delta function a Gaussian's standard deviation of 0.26 meV, which is four spacings of the lower half of the modes. The modes have Bose–Einstein statistics, and the structure is frozen at every temperature. Anharmonicity, the long free paths of sound waves, any electrons' heat and a film's interfaces are left out.", "known_error": "It usually reads low, and it failed its check on changes. For about 35 chalcogenide glasses and films at room temperature, it gave a median of about 0.75 of the measured value, and 0.6 to 1.15 for eight in ten. Most bulk selenides read about 0.7, as did Ge₂Sb₂Te₅, the best-measured film, while one laboratory's films and two Te-rich glasses mostly read high. It followed the changes among bulk Ge–Ga–Se glasses, but among like tellurides it did worse than assuming none. Other temperatures are unchecked, and many such glasses soften or crystallise below 600 K.", "at_300_k_w_per_m_k": 0.147, "along_x_y_and_z_at_300_k_w_per_m_k": [0.148, 0.152, 0.142], "by_temperature_w_per_m_k": {"100 K": 0.139, "150 K": 0.144, "200 K": 0.146, "250 K": 0.147, "300 K": 0.147, "400 K": 0.148, "500 K": 0.148, "600 K": 0.148}}, "notes_on_the_results": {"remarks": ["1 of the 6 melts showed Bragg peaks at first, and ended amorphous only when cooled again, faster.", "1 of the 6 melts ended with crystallites or stacked layers, and is left out."]}, "run_times": ["r²SCAN+rVV10 relaxation, perturbation theory and Allen–Feldman sums in our DFT code (100 atoms): 3,195 s on 16 vCPUs (AMD EPYC)."]}